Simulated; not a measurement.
{"material": "amorphous Nd₀.₆Ga₀.₄O₀.₉₁N₀.₃₉ on InP", "family": "amorphous insulators on silicon, germanium and other cubic channels", "design": {"channel": "InP", "host": "Nd", "guest": "Ga", "share": 0.4, "nitrogen": 0.3}, "what": "one periodic stack of amorphous Nd₀.₆Ga₀.₄O₀.₉₁N₀.₃₉ and InP(001), with two interfaces", "formula": "Ga26In48Nd39N29O66P40", "method": "A stack is periodic, with two abrupt interfaces on InP(001), and has no native oxide, interlayer, hydrogen or fixed charge. Both of the channel's faces end in In. The insulator has just enough extra anions to take the electrons of the faces' cut bonds. The insulator was melted and quenched between the faces by the learned potential PET-MAD, with every mass set to 25 u, under restraints that keep the channel whole, its back bonds free of anions, the anions apart and the film unpolarised. Then r²SCAN relaxed it for up to about eight steps at one k-point, with the channel's inner planes held, and lined up the two sides by the potentials at their atoms. The insulator's edges are medians over 6 cells of the glass alone, which PET-MAD quenched and r²SCAN relaxed. They are from PBE0 with 1/ε∞ of exact exchange, in one snapshot of PET-MAD's zero-point and 300 K vibrations. The channel's edges are HSE06's at r²SCAN's lattice, with the valence edge raised as spin–orbit coupling raises r²SCAN's. The code is our DFT code, but for the channel's lattice and spin–orbit shift and the glass's ε∞, which are VASP's.", "check_against_measurements": {"summary": "This method failed its check, against internal photoemission from one group on 12 channels and photoemission from seven groups on silicon. Between channels, a change in the insulator's conduction edge over the channel's valence edge was 0.68 eV off (root mean square), where 0.5 was allowed and predicting no change gives 0.70. A change of insulator was 0.69 eV off for electrons, against 0.64, and 0.87 for holes, against 0.92. Without silica, both were about twice as far off as predicting no change. Against internal photoemission, the conduction edges of insulators other than silica lay 0.5 eV too low on silicon, on average, and 0.5 eV too high on germanium. Barriers for holes were 0.7 eV too high on average, and Al₂O₃'s and HfO₂'s on silicon 0.9 to 2.3 eV too high. Nine of the alloy channels weren't compared, SiGe among them. The channel's gap, which the barrier for electrons subtracts, is unchecked, as are the density, the permittivity and the bonds.", "properties": {}}, "known_limit": "Where our DFT code holds a lanthanide's 4f shell in the core, it uses pslibrary's PAW files with an added f projector. That projector was set by agreement with VASP, so a repeat in VASP isn't wholly independent.", "caveats": ["The potential feels no long-range field, and it sets where the ions near the interface end up, and so the interface's dipole. Melting eight pairs again in r²SCAN moved their mean barriers by up to 0.7 eV, and the standard errors leave that out.", "A stack has a gap if r²SCAN gives it over 0.3 eV at its one k-point. The others are averaged in, and the mean is unsound if they are the majority.", "The learned potential treated Nd as La. DFT has Nd with its 4f shell in the core, so the edges leave out any 4f levels.", "By our own rule, a cell is partly crystallised if its cations' strongest Bragg peak is over half a perfect crystal's. Glassy ones have 0.15 to 0.4 of it, and some lie between.", "The hybrid's gaps of these glasses can miss those of real films by about 2 eV either way. Silica's is 9.9 eV against a measured 8.9 (Afanas'ev and Stesmans, 2000)."], "this_stack": {"electron_barrier_ev": 1.6, "hole_barrier_ev": 0.637, "r2scan_gap_at_one_k_point_ev": 1.408}, "mean_of_all_stacks": {"electron_barrier_ev": 1.635, "hole_barrier_ev": 0.602, "percent_with_a_gap": 70.0}, "partly_crystallised": false, "strongest_bragg_peak_of_the_cations": 0.272, "mean_atom_of_the_channel_faces": {"bonds_to_insulator_anions": 2.0, "bonds_to_insulator_cations": 0.062, "bonds_along_the_face": 0.0, "share_with_under_four_bonds": 0.125}, "largest_force_left_ev_angstrom": 0.34, "quench_ps": 14.1, "structure_from_learned_potential": {"lattice_angstrom": [[11.81, 0.0, 0.0], [0.0, 11.81, 0.0], [0.0, 0.0, 35.888]], "sites_fractional": [["In", 0.0191, 0.0249, 0.4074], ["In", 0.2478, 0.2432, 0.4018], ["In", 0.9251, 0.5302, 0.43], ["In", 0.2034, 0.7123, 0.413], ["In", 0.5337, 0.0139, 0.4131], ["In", 0.7585, 0.2644, 0.4142], ["In", 0.4337, 0.4246, 0.4152], ["In", 0.7828, 0.775, 0.4073], ["P", 0.1112, 0.3854, 0.3739], ["P", 0.3905, 0.1166, 0.3691], ["P", 0.128, 0.8719, 0.3716], ["P", 0.3659, 0.6112, 0.3768], ["P", 0.6163, 0.3775, 0.3737], ["P", 0.8762, 0.1368, 0.3687], ["P", 0.6247, 0.8691, 0.3715], ["P", 0.8777, 0.6251, 0.3675], ["In", 0.0057, 0.2578, 0.3294], ["In", 0.2537, 0.9982, 0.3297], ["In", 0.0036, 0.7517, 0.3283], ["In", 0.2434, 0.4949, 0.331], ["In", 0.5055, 0.2529, 0.3289], ["In", 0.7522, 0.0037, 0.3301], ["In", 0.4907, 0.7391, 0.3321], ["In", 0.7442, 0.4975, 0.3304], ["P", 0.125, 0.125, 0.2879], ["P", 0.375, 0.375, 0.2879], ["P", 0.125, 0.625, 0.2879], ["P", 0.375, 0.875, 0.2879], ["P", 0.625, 0.125, 0.2879], ["P", 0.875, 0.375, 0.2879], ["P", 0.625, 0.625, 0.2879], ["P", 0.875, 0.875, 0.2879], ["In", 0.0, 0.0, 0.2468], ["In", 0.25, 0.25, 0.2468], ["In", 0.0, 0.5, 0.2468], ["In", 0.25, 0.75, 0.2468], ["In", 0.5, 0.0, 0.2468], ["In", 0.75, 0.25, 0.2468], ["In", 0.5, 0.5, 0.2468], ["In", 0.75, 0.75, 0.2468], ["P", 0.125, 0.375, 0.2057], ["P", 0.375, 0.125, 0.2057], ["P", 0.125, 0.875, 0.2057], ["P", 0.375, 0.625, 0.2057], ["P", 0.625, 0.375, 0.2057], ["P", 0.875, 0.125, 0.2057], ["P", 0.625, 0.875, 0.2057], ["P", 0.875, 0.625, 0.2057], ["In", 0.0, 0.25, 0.1645], ["In", 0.25, 0.0, 0.1645], ["In", 0.0, 0.75, 0.1645], ["In", 0.25, 0.5, 0.1645], ["In", 0.5, 0.25, 0.1645], ["In", 0.75, 0.0, 0.1645], ["In", 0.5, 0.75, 0.1645], ["In", 0.75, 0.5, 0.1645], ["P", 0.125, 0.125, 0.1234], ["P", 0.375, 0.375, 0.1234], ["P", 0.125, 0.625, 0.1234], ["P", 0.375, 0.875, 0.1234], ["P", 0.625, 0.125, 0.1234], ["P", 0.875, 0.375, 0.1234], ["P", 0.625, 0.625, 0.1234], ["P", 0.875, 0.875, 0.1234], ["In", 0.0011, 0.9969, 0.0812], ["In", 0.251, 0.2495, 0.0799], ["In", 0.0056, 0.4899, 0.0803], ["In", 0.2495, 0.7507, 0.0822], ["In", 0.5013, 0.9991, 0.082], ["In", 0.7519, 0.2556, 0.0813], ["In", 0.4964, 0.5048, 0.0836], ["In", 0.747, 0.7581, 0.081], ["P", 0.131, 0.3691, 0.0338], ["P", 0.3815, 0.1211, 0.0386], ["P", 0.1316, 0.8761, 0.0375], ["P", 0.3763, 0.6287, 0.0413], ["P", 0.6299, 0.3951, 0.0418], ["P", 0.8885, 0.1334, 0.0387], ["P", 0.6271, 0.8885, 0.0361], ["P", 0.8806, 0.629, 0.0417], ["In", 0.0414, 0.2068, 0.9914], ["In", 0.2689, 0.9875, 0.9938], ["In", 0.0298, 0.7246, 0.0001], ["In", 0.2759, 0.4969, 0.9943], ["In", 0.4999, 0.2694, 0.0039], ["In", 0.7314, 0.0547, 0.9996], ["In", 0.482, 0.7633, 0.9977], ["In", 0.7294, 0.5489, 0.9995], ["O", 0.5047, 0.6058, 0.7937], ["O", 0.0658, 0.9314, 0.4943], ["N", 0.0715, 0.6292, 0.4483], ["O", 0.882, 0.9168, 0.4293], ["Ga", 0.7939, 0.1165, 0.6061], ["Ga", 0.3093, 0.8856, 0.8522], ["Nd", 0.9532, 0.2529, 0.8834], ["N", 0.4071, 0.7804, 0.8756], ["Ga", 0.3091, 0.4476, 0.6999], ["Nd", 0.0239, 0.2708, 0.4689], ["O", 0.7391, 0.1729, 0.7563], ["Nd", 0.8997, 0.7534, 0.7476], ["O", 0.2338, 0.5179, 0.844], ["O", 0.9006, 0.3517, 0.7352], ["O", 0.6311, 0.3003, 0.7041], ["Nd", 0.2361, 0.0369, 0.4857], ["N", 0.4777, 0.076, 0.7541], ["O", 0.8779, 0.6277, 0.6118], ["Nd", 0.5239, 0.486, 0.9393], ["N", 0.9254, 0.8416, 0.5659], ["O", 0.0517, 0.6445, 0.8945], ["O", 0.3918, 0.4917, 0.5823], ["Nd", 0.2275, 0.3206, 0.5472], ["Ga", 0.5551, 0.8163, 0.8564], ["Nd", 0.5361, 0.6569, 0.586], ["Nd", 0.5083, 0.317, 0.8407], ["O", 0.2809, 0.7197, 0.4675], ["Ga", 0.7869, 0.0232, 0.4582], ["O", 0.4769, 0.8601, 0.7038], ["N", 0.5081, 0.6314, 0.517], ["Ga", 0.1926, 0.5891, 0.4792], ["N", 0.4205, 0.4182, 0.6645], ["N", 0.1632, 0.106, 0.959], ["O", 0.1304, 0.6007, 0.9711], ["N", 0.3718, 0.8636, 0.964], ["Nd", 0.2708, 0.1649, 0.6562], ["O", 0.0327, 0.1377, 0.6898], ["Nd", 0.2365, 0.5764, 0.619], ["O", 0.56, 0.301, 0.6006], ["N", 0.3831, 0.3611, 0.9704], ["Nd", 0.712, 0.3888, 0.7583], ["N", 0.8471, 0.3802, 0.4507], ["Nd", 0.5643, 0.7587, 0.7534], ["O", 0.4806, 0.3445, 0.7736], ["Nd", 0.7043, 0.5603, 0.5036], ["O", 0.1297, 0.1674, 0.5181], ["N", 0.8726, 0.0216, 0.6409], ["O", 0.8505, 0.696, 0.6852], ["O", 0.8848, 0.1372, 0.4751], ["N", 0.8703, 0.1212, 0.8369], ["Nd", 0.5893, 0.9331, 0.6543], ["O", 0.851, 0.6397, 0.8176], ["Nd", 0.7321, 0.5175, 0.8631], ["O", 0.9081, 0.5986, 0.5289], ["O", 0.1223, 0.8544, 0.9277], ["Ga", 0.4771, 0.0197, 0.8061], ["O", 0.6615, 0.2108, 0.973], ["O", 0.1012, 0.0932, 0.7676], ["Nd", 0.423, 0.8201, 0.5056], ["Ga", 0.8365, 0.7803, 0.8406], ["O", 0.9672, 0.3288, 0.5294], ["O", 0.7484, 0.9958, 0.9464], ["N", 0.0815, 0.6431, 0.7595], ["N", 0.3135, 0.0023, 0.8141], ["O", 0.7652, 0.9101, 0.4926], ["O", 0.9198, 0.4539, 0.877], ["Nd", 0.9393, 0.4477, 0.577], ["Ga", 0.1121, 0.032, 0.7185], ["O", 0.5489, 0.4759, 0.8782], ["O", 0.3698, 0.7192, 0.6116], ["Ga", 0.019, 0.0708, 0.6424], ["O", 0.7615, 0.2642, 0.9007], ["O", 0.5727, 0.1176, 0.834], ["N", 0.8885, 0.8639, 0.884], ["O", 0.6114, 0.1548, 0.5251], ["Ga", 0.8595, 0.6981, 0.5654], ["Ga", 0.9935, 0.7831, 0.9114], ["O", 0.8437, 0.0879, 0.557], ["N", 0.3225, 0.5428, 0.7425], ["N", 0.7573, 0.4733, 0.9469], ["Nd", 0.974, 0.5059, 0.9379], ["O", 0.7097, 0.7039, 0.5497], ["Nd", 0.5031, 0.2039, 0.4772], ["Ga", 0.2615, 0.1038, 0.8518], ["Nd", 0.7306, 0.0061, 0.7947], ["Nd", 0.0322, 0.5646, 0.8332], ["Nd", 0.4829, 0.129, 0.5757], ["O", 0.3082, 0.8223, 0.7569], ["O", 0.9341, 0.2934, 0.9523], ["Nd", 0.8191, 0.2039, 0.6844], ["N", 0.5617, 0.8817, 0.8088], ["O", 0.4084, 0.0286, 0.6303], ["O", 0.1802, 0.5305, 0.681], ["Ga", 0.1868, 0.3626, 0.8438], ["O", 0.9151, 0.7242, 0.9532], ["O", 0.6515, 0.0455, 0.6019], ["O", 0.1392, 0.3412, 0.895], ["Nd", 0.7304, 0.8135, 0.9322], ["Ga", 0.1544, 0.0046, 0.9172], ["Nd", 0.3036, 0.2, 0.7647], ["N", 0.8137, 0.2722, 0.619], ["O", 0.8023, 0.6683, 0.4542], ["Nd", 0.2031, 0.717, 0.7108], ["Nd", 0.1311, 0.8993, 0.7898], ["O", 0.589, 0.5262, 0.7251], ["O", 0.2358, 0.3125, 0.716], ["O", 0.3632, 0.5869, 0.9476], ["Ga", 0.4656, 0.4938, 0.7583], ["N", 0.6663, 0.1161, 0.4386], ["O", 0.5729, 0.9183, 0.9008], ["Nd", 0.3149, 0.6456, 0.8045], ["N", 0.1406, 0.1332, 0.4336], ["Ga", 0.3799, 0.9534, 0.7302], ["O", 0.7305, 0.8488, 0.7505], ["Ga", 0.4186, 0.5139, 0.5025], ["Nd", 0.027, 0.0164, 0.5513], ["Nd", 0.9445, 0.7866, 0.4886], ["Nd", 0.0824, 0.4504, 0.739], ["N", 0.9145, 0.8859, 0.8067], ["N", 0.2669, 0.468, 0.4986], ["N", 0.1446, 0.0525, 0.6145], ["O", 0.0572, 0.8816, 0.7231], ["Nd", 0.2998, 0.2495, 0.9244], ["O", 0.0906, 0.0547, 0.8697], ["Nd", 0.7122, 0.9137, 0.553], ["Ga", 0.6963, 0.3767, 0.6069], ["N", 0.2678, 0.0464, 0.7102], ["Ga", 0.4301, 0.3771, 0.6141], ["O", 0.1294, 0.4497, 0.5862], ["O", 0.6977, 0.3861, 0.8195], ["O", 0.7326, 0.426, 0.5559], ["Ga", 0.5977, 0.1516, 0.7284], ["N", 0.2987, 0.2499, 0.8379], ["O", 0.6145, 0.6673, 0.9704], ["O", 0.4369, 0.9955, 0.4625], ["Ga", 0.4203, 0.9031, 0.9166], ["O", 0.2787, 0.9152, 0.5402], ["O", 0.1402, 0.7595, 0.6407], ["N", 0.3042, 0.0065, 0.8943], ["O", 0.6697, 0.7589, 0.632], ["Ga", 0.9408, 0.9864, 0.8518], ["N", 0.6672, 0.4992, 0.6415], ["O", 0.3682, 0.1848, 0.5205], ["O", 0.332, 0.257, 0.6008], ["Ga", 0.7702, 0.3139, 0.9499], ["Nd", 0.2469, 0.6888, 0.9146], ["O", 0.6636, 0.0772, 0.689], ["N", 0.0674, 0.3659, 0.806], ["Nd", 0.2851, 0.8913, 0.6039], ["Nd", 0.7864, 0.2449, 0.5232], ["O", 0.5179, 0.8634, 0.5597], ["Ga", 0.7544, 0.6332, 0.6486], ["Nd", 0.6353, 0.1164, 0.9015], ["O", 0.5107, 0.4175, 0.4721], ["O", 0.1925, 0.7853, 0.8382], ["Nd", 0.9522, 0.8096, 0.6371], ["Ga", 0.5726, 0.4402, 0.6803], ["O", 0.6917, 0.7371, 0.8659], ["Nd", 0.953, 0.2126, 0.7836], ["O", 0.4844, 0.2405, 0.9034]]}, "structure_after_r2scan": {"lattice_angstrom": [[11.81, 0.0, 0.0], [0.0, 11.81, 0.0], [0.0, 0.0, 35.888]], "sites_fractional": [["In", 0.0074, 0.0103, 0.4131], ["In", 0.2151, 0.2126, 0.3984], ["In", 0.913, 0.5287, 0.4378], ["In", 0.1911, 0.7119, 0.4186], ["In", 0.5268, 0.0089, 0.4172], ["In", 0.7583, 0.2531, 0.4207], ["In", 0.4805, 0.4743, 0.4101], ["In", 0.7778, 0.7688, 0.4108], ["P", 0.1117, 0.382, 0.3757], ["P", 0.3886, 0.1195, 0.3722], ["P", 0.1245, 0.8687, 0.3739], ["P", 0.3587, 0.6193, 0.3766], ["P", 0.6287, 0.3695, 0.3733], ["P", 0.8744, 0.1319, 0.372], ["P", 0.622, 0.8682, 0.374], ["P", 0.879, 0.6209, 0.3716], ["In", 0.9999, 0.2537, 0.3303], ["In", 0.2519, 0.9954, 0.3306], ["In", 0.0007, 0.7483, 0.3297], ["In", 0.2421, 0.4906, 0.3309], ["In", 0.5017, 0.2512, 0.3291], ["In", 0.7506, 0.0019, 0.3314], ["In", 0.4929, 0.7424, 0.3317], ["In", 0.7493, 0.5011, 0.3304], ["P", 0.125, 0.125, 0.2879], ["P", 0.375, 0.375, 0.2879], ["P", 0.125, 0.625, 0.2879], ["P", 0.375, 0.875, 0.2879], ["P", 0.625, 0.125, 0.2879], ["P", 0.875, 0.375, 0.2879], ["P", 0.625, 0.625, 0.2879], ["P", 0.875, 0.875, 0.2879], ["In", 0.0, 0.0, 0.2468], ["In", 0.25, 0.25, 0.2468], ["In", 0.0, 0.5, 0.2468], ["In", 0.25, 0.75, 0.2468], ["In", 0.5, 0.0, 0.2468], ["In", 0.75, 0.25, 0.2468], ["In", 0.5, 0.5, 0.2468], ["In", 0.75, 0.75, 0.2468], ["P", 0.125, 0.375, 0.2057], ["P", 0.375, 0.125, 0.2057], ["P", 0.125, 0.875, 0.2057], ["P", 0.375, 0.625, 0.2057], ["P", 0.625, 0.375, 0.2057], ["P", 0.875, 0.125, 0.2057], ["P", 0.625, 0.875, 0.2057], ["P", 0.875, 0.625, 0.2057], ["In", 0.0, 0.25, 0.1645], ["In", 0.25, 0.0, 0.1645], ["In", 0.0, 0.75, 0.1645], ["In", 0.25, 0.5, 0.1645], ["In", 0.5, 0.25, 0.1645], ["In", 0.75, 0.0, 0.1645], ["In", 0.5, 0.75, 0.1645], ["In", 0.75, 0.5, 0.1645], ["P", 0.125, 0.125, 0.1234], ["P", 0.375, 0.375, 0.1234], ["P", 0.125, 0.625, 0.1234], ["P", 0.375, 0.875, 0.1234], ["P", 0.625, 0.125, 0.1234], ["P", 0.875, 0.375, 0.1234], ["P", 0.625, 0.625, 0.1234], ["P", 0.875, 0.875, 0.1234], ["In", 0.9989, 0.9974, 0.0797], ["In", 0.2481, 0.2529, 0.0791], ["In", 0.0028, 0.4921, 0.0787], ["In", 0.2467, 0.7521, 0.0809], ["In", 0.4993, 0.0014, 0.0818], ["In", 0.7506, 0.2565, 0.0805], ["In", 0.4935, 0.5072, 0.0826], ["In", 0.7474, 0.7578, 0.0807], ["P", 0.1294, 0.3726, 0.0327], ["P", 0.3803, 0.1271, 0.0392], ["P", 0.1267, 0.8746, 0.0358], ["P", 0.3717, 0.6291, 0.0394], ["P", 0.6277, 0.3965, 0.0414], ["P", 0.8825, 0.1336, 0.0372], ["P", 0.6268, 0.8896, 0.0378], ["P", 0.8777, 0.6312, 0.04], ["In", 0.032, 0.2131, 0.9897], ["In", 0.265, 0.9959, 0.9946], ["In", 0.025, 0.7237, 0.9953], ["In", 0.2669, 0.5056, 0.9897], ["In", 0.4957, 0.2754, 0.0023], ["In", 0.7221, 0.0548, 0.9983], ["In", 0.48, 0.7726, 0.9991], ["In", 0.7241, 0.5506, 0.9979], ["O", 0.489, 0.6155, 0.7961], ["O", 0.0545, 0.9289, 0.499], ["N", 0.0593, 0.6309, 0.454], ["O", 0.8708, 0.9091, 0.4354], ["Ga", 0.7735, 0.1148, 0.6072], ["Ga", 0.2945, 0.893, 0.8522], ["Nd", 0.9386, 0.2517, 0.8801], ["N", 0.3888, 0.7819, 0.8755], ["Ga", 0.2976, 0.4492, 0.7037], ["Nd", 0.0165, 0.2561, 0.4747], ["O", 0.7286, 0.1669, 0.7523], ["Nd", 0.8929, 0.7595, 0.7472], ["O", 0.2136, 0.5339, 0.8474], ["O", 0.8915, 0.3486, 0.7354], ["O", 0.6185, 0.2972, 0.7023], ["Nd", 0.2289, 0.0302, 0.4928], ["N", 0.4672, 0.0774, 0.7541], ["O", 0.8723, 0.6229, 0.6147], ["Nd", 0.5116, 0.5059, 0.938], ["N", 0.914, 0.8356, 0.5677], ["O", 0.026, 0.6462, 0.89], ["O", 0.3799, 0.4978, 0.5867], ["Nd", 0.2074, 0.3172, 0.5513], ["Ga", 0.5402, 0.8111, 0.8562], ["Nd", 0.5222, 0.6523, 0.5874], ["Nd", 0.5088, 0.3116, 0.8385], ["O", 0.2805, 0.6993, 0.47], ["Ga", 0.7736, 0.016, 0.4644], ["O", 0.4708, 0.8593, 0.707], ["N", 0.504, 0.6122, 0.516], ["Ga", 0.1793, 0.5784, 0.4832], ["N", 0.4071, 0.427, 0.6673], ["N", 0.1588, 0.11, 0.9602], ["O", 0.1122, 0.5915, 0.967], ["N", 0.3841, 0.8882, 0.9678], ["Nd", 0.2574, 0.1439, 0.6525], ["O", 0.0185, 0.1309, 0.6902], ["Nd", 0.2299, 0.576, 0.6239], ["O", 0.5473, 0.3052, 0.6042], ["N", 0.3842, 0.3696, 0.9679], ["Nd", 0.7035, 0.3776, 0.7557], ["N", 0.8387, 0.3739, 0.4586], ["Nd", 0.5604, 0.7608, 0.7552], ["O", 0.468, 0.3474, 0.7747], ["Nd", 0.7015, 0.5567, 0.5089], ["O", 0.1189, 0.1592, 0.5225], ["N", 0.8574, 0.0175, 0.6407], ["O", 0.8413, 0.7052, 0.6848], ["O", 0.8745, 0.131, 0.4787], ["N", 0.8654, 0.1238, 0.8314], ["Nd", 0.5626, 0.9275, 0.6529], ["O", 0.8327, 0.6402, 0.8156], ["Nd", 0.7169, 0.5192, 0.8597], ["O", 0.9071, 0.5923, 0.5317], ["O", 0.1115, 0.8478, 0.9268], ["Ga", 0.4774, 0.017, 0.8049], ["O", 0.65, 0.2102, 0.9717], ["O", 0.0987, 0.0919, 0.7681], ["Nd", 0.4232, 0.8089, 0.5057], ["Ga", 0.8235, 0.7795, 0.8391], ["O", 0.9701, 0.3214, 0.5347], ["O", 0.7286, 0.9925, 0.946], ["N", 0.0683, 0.6411, 0.7623], ["N", 0.318, 0.0126, 0.8166], ["O", 0.7528, 0.9031, 0.4986], ["O", 0.8997, 0.4528, 0.8741], ["Nd", 0.9333, 0.445, 0.58], ["Ga", 0.1062, 0.0318, 0.7189], ["O", 0.5411, 0.4591, 0.8796], ["O", 0.3641, 0.722, 0.6158], ["Ga", 0.0028, 0.0683, 0.6422], ["O", 0.7495, 0.2504, 0.8999], ["O", 0.5741, 0.1158, 0.8334], ["N", 0.8654, 0.8624, 0.8831], ["O", 0.5954, 0.1927, 0.5277], ["Ga", 0.8549, 0.6894, 0.5682], ["Ga", 0.978, 0.786, 0.9094], ["O", 0.8218, 0.0861, 0.558], ["N", 0.3157, 0.55, 0.7444], ["N", 0.7422, 0.4728, 0.9455], ["Nd", 0.9529, 0.5075, 0.9332], ["O", 0.7041, 0.692, 0.5533], ["Nd", 0.4877, 0.2009, 0.4795], ["Ga", 0.3167, 0.1203, 0.8568], ["Nd", 0.7285, 0.0083, 0.7929], ["Nd", 0.0121, 0.5618, 0.8299], ["Nd", 0.4745, 0.143, 0.577], ["O", 0.2881, 0.825, 0.7587], ["O", 0.9242, 0.2984, 0.9502], ["Nd", 0.8059, 0.1904, 0.6851], ["N", 0.5605, 0.8795, 0.8093], ["O", 0.3897, 0.019, 0.6268], ["O", 0.168, 0.5317, 0.6843], ["Ga", 0.18, 0.3682, 0.8443], ["O", 0.8998, 0.7222, 0.9512], ["O", 0.6323, 0.041, 0.6012], ["O", 0.1297, 0.3404, 0.8946], ["Nd", 0.7162, 0.8112, 0.9293], ["Ga", 0.1372, 0.0055, 0.9181], ["Nd", 0.2982, 0.2021, 0.7666], ["N", 0.7998, 0.2695, 0.6219], ["O", 0.7914, 0.6622, 0.4583], ["Nd", 0.186, 0.7148, 0.7134], ["Nd", 0.1157, 0.9024, 0.7903], ["O", 0.5858, 0.5236, 0.7282], ["O", 0.2205, 0.3196, 0.722], ["O", 0.3424, 0.5935, 0.9425], ["Ga", 0.4589, 0.4996, 0.7612], ["N", 0.6553, 0.1118, 0.4443], ["O", 0.5589, 0.9138, 0.8997], ["Nd", 0.2969, 0.653, 0.8018], ["N", 0.1301, 0.1189, 0.4384], ["Ga", 0.3693, 0.9532, 0.7315], ["O", 0.7255, 0.8495, 0.7514], ["Ga", 0.4029, 0.5057, 0.5007], ["Nd", 0.0033, 0.0189, 0.5535], ["Nd", 0.9309, 0.7864, 0.4947], ["Nd", 0.0696, 0.4483, 0.7396], ["N", 0.9091, 0.8856, 0.807], ["N", 0.2517, 0.4559, 0.5028], ["N", 0.1267, 0.0422, 0.6134], ["O", 0.0475, 0.8803, 0.7253], ["Nd", 0.2816, 0.254, 0.9266], ["O", 0.0375, 0.0603, 0.8827], ["Nd", 0.7041, 0.8983, 0.56], ["Ga", 0.686, 0.3783, 0.6096], ["N", 0.2603, 0.0441, 0.7092], ["Ga", 0.4161, 0.3804, 0.6175], ["O", 0.1205, 0.4484, 0.5912], ["O", 0.6833, 0.3904, 0.8167], ["O", 0.7309, 0.4215, 0.5582], ["Ga", 0.5835, 0.1471, 0.7255], ["N", 0.2982, 0.2625, 0.835], ["O", 0.6066, 0.6722, 0.9697], ["O", 0.427, 0.989, 0.4661], ["Ga", 0.404, 0.8989, 0.917], ["O", 0.2796, 0.8945, 0.5382], ["O", 0.1322, 0.7562, 0.6416], ["N", 0.2859, 0.005, 0.8946], ["O", 0.6593, 0.765, 0.6303], ["Ga", 0.9238, 0.9891, 0.853], ["N", 0.6516, 0.5066, 0.6418], ["O", 0.3541, 0.175, 0.523], ["O", 0.3206, 0.2587, 0.6028], ["Ga", 0.7577, 0.3127, 0.947], ["Nd", 0.2235, 0.6717, 0.902], ["O", 0.6437, 0.071, 0.6856], ["N", 0.0587, 0.3677, 0.8069], ["Nd", 0.2694, 0.8802, 0.6018], ["Nd", 0.7791, 0.2484, 0.5257], ["O", 0.515, 0.8408, 0.5594], ["Ga", 0.7429, 0.6387, 0.649], ["Nd", 0.6191, 0.1068, 0.9013], ["O", 0.4738, 0.4046, 0.4629], ["O", 0.1794, 0.7915, 0.8383], ["Nd", 0.9445, 0.8071, 0.6378], ["Ga", 0.5613, 0.4436, 0.6818], ["O", 0.6735, 0.7258, 0.8678], ["Nd", 0.954, 0.2136, 0.7818], ["O", 0.4473, 0.1998, 0.897]]}, "definitions": "The barrier for holes is the channel's valence edge less the insulator's, and that for electrons is the insulator's conduction edge less the channel's. By our own rule, the glass's valence edge passes over one filled level for every 20 anions, which in oxides usually puts it 0.2 to 0.7 eV under the highest, and with nitrogen can put it further. Its conduction edge passes over up to as many empty levels that are spread over fewer than ten atoms.", "run_times": ["r²SCAN and HSE06 on the channel's crystal in our DFT code (8 atoms): 28 s on 16 vCPUs (AMD EPYC).", "melt, quench and vibrations of the glass with PET-MAD, 6 runs (104 atoms): 2,461 to 2,676 s each on 4 vCPUs (AMD EPYC).", "r²SCAN relaxation of the glass in our DFT code, 6 runs (104 atoms): 137 to 1,265 s each on 16 vCPUs (AMD EPYC, Intel Xeon).", "levels of the glass in our DFT code, once with HSE06 and twice with dielectric-dependent PBE0, 6 runs (104 atoms): 295 to 627 s each on 16 vCPUs (AMD EPYC, Intel Xeon).", "melt and quench of the insulator on the channel with PET-MAD, 10 runs (248 atoms): 745 to 1,504 s each on 16 vCPUs (AMD EPYC, Intel Xeon).", "r²SCAN relaxation of the stack in our DFT code, 10 runs (248 atoms): 373 to 934 s each on 16 vCPUs (AMD EPYC, Intel Xeon)."]}